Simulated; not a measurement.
{"formula": "Ca2NiMnO6", "space_group": "P312", "property": "magnetic ground state among collinear orders", "method": {"name": "r²SCAN+U (U = 2.4 eV on Ni and 1.7 eV on Mn)", "program": "dft", "known_error": "On oxides and halides with a U in our tests, it told rightly whether a magnet has a net moment or is an antiferromagnet in 158 of 184, missed measured ordered moments by 0.3 μB on average, and gave an order to 10 of 11 that really have none. Its competing phases and elements may have used one too. Put on one zero, their energies agreed within 0.13 meV per atom in nine of ten, but about one magnetic run in fifty ended in another state."}, "notes": ["The moments are spins alone, and a site's is that within a sphere whose radius is about 0.4 of its atom's shortest bond.", "In our tests on oxides, the gap in r²SCAN with a U missed measured ones by 0.5 eV on average, and was about as often too wide as too narrow."], "caution": "Some of these results are doubtful; see the notes after them.", "structure": {"cell": {"a": 5.423, "c": 4.88}, "sites": [["Ca", "1a", 0, 0, 0], ["Ca", "1d", "1/3", "2/3", 0.5], ["Ni", "1e", "2/3", "1/3", 0], ["Mn", "1f", "2/3", "1/3", 0.5], ["O", "6l", 0.4012, 0.0679, 0.2479]], "relaxed_in": "r²SCAN+U (U = 2.4 eV on Ni and 1.7 eV on Mn)", "starting_structure": "a calculated one from the Alexandria database"}, "values": {"magnetic_order": "ferromagnetic", "kind_of_order_is_decided_in_this_method": false, "net_moment_μB_per_formula_unit": 3.0, "magnetisation_T": 0.28, "site_moments_μB": {"Ni": 0.03, "Mn": 2.57}, "list_of_orders": [{"order": "parallel spins", "energy_meV_per_magnetic_atom": 0}, {"order": "spins opposed in none of the Mn–Mn pairs at 4.88 Å and 2/3 at 5.42 Å", "energy_meV_per_magnetic_atom": 0.1}, {"order": "spins opposed in half of the Mn–Mn pairs at 4.88 Å and 2/3 at 5.42 Å", "energy_meV_per_magnetic_atom": 2.3}, {"order": "spins opposed in all of the Mn–Mn pairs at 4.88 Å and 2/3 at 5.42 Å", "energy_meV_per_magnetic_atom": 4.5}]}, "ground_state": {"method": "r²SCAN+U", "program": "dft", "energy_above_hull_meV_per_atom": 23}, "notes_on_the_results": {"notes": ["By their coarse meshes of k-points, the list's energies can be several meV off.", "The magnetic order is undecided, since the lowest states are too close to rank with confidence. One of them has opposed spins and no net moment, and the values are for another.", "This is the lowest state found from six collinear starts. The list's distances and energies, per Mn, are from rougher runs with fewer k-points, on the structure relaxed from parallel spins. With the full k-points, and relaxed only where that promised a gain, the best other state lies 0.1 meV per Mn higher. The gap depends on the order: in r²SCAN+U and on the same k-points, another state, with opposed spins and no net moment, has a gap that is 0.05 eV wider. The list leaves out further states, from +4.7 up."]}}